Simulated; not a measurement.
{"formula": "Cr2NiRh6", "space_group": "Fmmm", "property": "orbital make-up of the electronic states", "method": {"name": "r²SCAN, with Löwdin's projections of the states", "program": "our DFT code", "known_error": "In our tests on 61 crystals, our DFT code and VASP agreed within 0.05 eV on a centre and 1 point on a share nine times in ten, but another choice of orbitals often changes a share by 10 to 60% of itself, and typically moves a centre by 0.1 eV, or by 0.3 for an early metal's d and 0.7 for a metal's p."}, "notes": ["Our DFT code projects the states on free atoms' orbitals, made orthogonal by Löwdin's method, and our own script averages over energy, so counts and shares are approximate.", "A shell's centre is the mean energy of the middle 80% of its filled states, over all its element's atoms, and its marks are the means around their 10% and 90% points. Its count includes its share of the bonds, so a formally empty shell has one too.", "Energies are from the Fermi level, and states are counted down to −12 eV, or −17 for Cr 3d. A shell may have gaps between its marks, so its centre is a mean and needn't be a level. Weight in a distant band can pull a mark far out, and the centre too.", "Densities of states are of both spins, and are converged to about 5%, except beside narrow peaks and in dips. Those at the Fermi level are averaged over about 0.1 eV, so beside a steep edge they take in its tail.", "The rest of the states lies in shells that aren't named, such as most elements' outer s, or in no orbital, as between the atoms. Most metals' empty p shells aren't projected on, so their neighbours' counts and shares take in part of that weight.", "The remaining notes are on the crystal's structure and ground state.", "r²SCAN puts the magnetic metals Cr, Fe and Co too low in energy beside many of their compounds, so one that has been made can seem unstable, most of all where that element is among its competing phases.", "r²SCAN can give a metal moments that are too large, or that the real one lacks, and can choose the wrong order."], "structure": {"cell": {"a": 3.786, "b": 11.061, "c": 11.38}, "sites": [["Cr", "8i", 0, 0, 0.3413], ["Ni", "4a", 0, 0, 0], ["Rh", "8h", 0, 0.3362, 0], ["Rh", "16m", 0, 0.1598, 0.1682]], "relaxed_in": "r²SCAN", "starting_structure": "a calculated one from the Alexandria database"}, "values": {"filled_shells": {"Cr 3d": {"electrons_per_atom": 4.9, "centre_eV": -2.42, "lower_mark_eV": -4.8, "upper_mark_eV": -0.6}, "Ni 3d": {"electrons_per_atom": 8.7, "centre_eV": -2.21, "lower_mark_eV": -4.1, "upper_mark_eV": -0.7}, "Rh 4d": {"electrons_per_atom": 8.2, "centre_eV": -3.01, "lower_mark_eV": -5.2, "upper_mark_eV": -0.7}}, "states_at_the_fermi_level_per_eV_per_atom": 0.91, "mean_states_per_eV_per_atom_in_ranges_from_the_fermi_level": {"−1.5 to 0 eV": 1.33, "−0.3 to 0 eV": 1.02, "0 to 0.3 eV": 0.94, "0 to 1.5 eV": 0.94}, "shares_at_the_fermi_level_percent": {"Rh 4d": 63, "Cr 3d": 19, "Ni 3d": 10, "the rest": 8}, "states_at_the_fermi_level_per_eV_per_atom_of_its_element": {"Cr 3d": 0.78, "Ni 3d": 0.84, "Rh 4d": 0.86}}, "ground_state": {"method": "r²SCAN", "program": "our DFT code", "energy_above_hull_meV_per_atom": 62, "magnetic_order": "ferrimagnetic"}, "notes_on_the_results": {"notes": ["Within 1.5 eV of the Fermi level the density of states, per eV and atom and averaged over about 0.1 eV, is highest (1.59) at −1.05 eV. Within 1.5 eV of the Fermi level it is lowest (0.78) at +1.10 eV."]}, "run_times": {"this_property": ["Our DFT code, r²SCAN single point with density of states (9 atoms, 10×10×10 k-mesh, 19×19×19 k-mesh for the density of states, spin-polarised): 1.7 min on 16 vCPUs (AMD EPYC)."]}}